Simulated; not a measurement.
{"formula": "TcOF4", "space_group": "P6_3/m", "property": "magnetic ordering temperature, exchange couplings and magnons", "method": {"name": "r²SCAN+rVV10 fit to collinear orders' energies, with a classical Monte Carlo", "program": "The DFT code and UppASD 6.0.2", "known_error": "On insulators in our tests, it came within a quarter of the measured ordering temperature for 8 of 17, and was mostly too high."}, "notes": ["These values belong to the calculated collinear order, which may well not be the real one, and another order would have others.", "The couplings are from the energies of collinear orders, with the relaxed crystal held. 12 runs were made, in cells of up to 72 atoms. The k-meshes have 12 to 27 points.", "The model leaves out anisotropy, which can hold a collinear order against a small gain.", "The Curie–Weiss temperature is much rougher than an ordering temperature, and can have the wrong sign where couplings compete.", "A coupling's neighbours are the number of such pairs that an atom of its first site has, on average.", "With the same couplings, quantum spins S would have mean-field and Curie–Weiss temperatures (S + 1)/S times as large as these classical ones.", "The remaining notes are on the crystal's structure and ground state.", "A real form can lie above another if it is made at high pressure or temperature. DFT can also misrank two forms, as r²SCAN puts rutile above anatase, and hcp Co above bcc.", "Another structure of this formula may hold other molecules, as an isomer does, and then isn't a form of the same compound.", "Without a U, the gap in r²SCAN+rVV10 of a compound with moments on an open d shell can be several times too narrow.", "r²SCAN+rVV10 can choose the wrong magnetic order, or give one to a crystal that really has none."], "caution": "Some of these results are doubtful; see the notes after them.", "values": {"neel_temperature_K": null, "mean_field_temperature_K": null, "curie_weiss_temperature_K": -0.56, "model_keeps_the_order": false, "magnon_bandwidth_meV": null, "mean_spins_with_what_they_induce_μB": {"Tc": 1.0}, "chief_couplings": [{"pair": "Tc–Tc", "distance_Å": 4.19, "neighbours": 2, "spins": "parallel", "J_meV": 0.13}, {"pair": "Tc–Tc", "distance_Å": 4.63, "neighbours": 2, "spins": "opposed", "J_meV": -0.23}, {"pair": "Tc–Tc", "distance_Å": 5.11, "neighbours": 4, "spins": "opposed", "J_meV": 0.03}, {"pair": "Tc–Tc", "distance_Å": 5.59, "neighbours": 2, "spins": "parallel", "J_meV": -0.01}, {"pair": "Tc–Tc", "distance_Å": 5.72, "neighbours": 2, "spins": "parallel", "J_meV": -0.03}, {"pair": "Tc–Tc", "distance_Å": 6.84, "neighbours": 4, "spins": "opposed", "J_meV": 0.0}, {"pair": "Tc–Tc", "distance_Å": 7.67, "neighbours": 2, "spins": "opposed", "J_meV": 0.0}]}, "structure": {"cell": {"a": 8.88, "c": 7.802}, "sites": [["Tc", "6h", 0.0577, 0.3976, 0.25], ["O", "6h", 0.4752, 0.1493, 0.25], ["F", "6h", 0.0767, 0.2022, 0.25], ["F", "6h", 0.1501, 0.6431, 0.25], ["F", "12i", 0.1128, 0.4205, 0.0191]], "relaxed_in": "r²SCAN+rVV10", "starting_structure": "a measured one from the Crystallography Open Database"}, "ground_state": {"method": "r²SCAN+rVV10", "program": "dft", "energy_above_hull_meV_per_atom": 13, "magnetic_order": "antiferromagnetic", "kind_of_order_is_decided_in_this_method": false}, "notes_on_the_results": {"notes": ["They are fitted to E = −Σ J e·e over pairs of unit vectors, so a positive J favours parallel spins. There are 7 couplings, out to 7.7 Å, which take in those of longer bonds. The fit misses the energies by 0.00 meV per spin, where those energies span 0.53 meV per spin.", "All of one atom's couplings add up to: Tc +0.50 meV. In such a sum each counts as positive where it favours this order. In the model, parallel spins lie 0.32 meV per spin above this order, with the structure held.", "Cooled in UppASD, the model ends in a spiral or canted state, 0.04 meV per spin below this order. That gain is 14.1% of the cooled state's energy. In that state the Tc–Tc pairs at 4.19 Å that are parallel in this order have a mean cosine of +0.74, and the Tc–Tc pairs at 5.72 Å that are parallel in this order have a mean cosine of −0.47.", "In a classical Monte Carlo (UppASD) the cooled state orders at 0.82 K, against 2.3 K in mean field. Since that state isn't the collinear order that was calculated, neither of its temperatures is given as a value.", "The remaining notes are on the crystal's structure and ground state.", "The crystal lies 13 meV per atom above another structure of this formula, one built by analogy with a form of ReOF₄, in space group C2/c.", "The magnetic order is undecided, since the lowest states are too close to rank with confidence."]}, "run_times": {"this_property": ["r²SCAN+rVV10 single point, 12 runs (spin-polarised): from 11 s (36 atoms, 3×3×3 k-mesh) to 32 s (72 atoms, 12 k-points) on 16 vCPUs, summing to 4.0 min.", "UppASD, classical Heisenberg Monte Carlo temperature scan with the model's ground state (6 spins and 54 couplings per cell, supercells of some thousands of spins): 37 s on 16 vCPUs (AMD EPYC).", "Together these used 74 vCPU-minutes."]}}